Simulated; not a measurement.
{"title": "Diffusion of Ru through θ-TaN, by N vacancies", "series": ["Guests in θ-TaN, on the N site", "Ru in conducting nitrides, on a non-metal's site"], "method": "Plane-wave PAW DFT in our DFT code, in a neutral periodic cell of the ideal crystal, of fixed size, at 0 K, with no zero-point energy or spin–orbit coupling. The learned potential PET-OMat-S 1.0 proposed starting structures, and gives none of the values. r²SCAN relaxed them with quicker settings: a 2×2×2 k-mesh, a smearing of 0.2 eV, coarser grids, larger cores for a host's late metals, and plane waves that fade out around 390 eV. r²SCAN's energies are single points at those structures, on a 6×6×6 mesh (interpolated from a coarser one) with that cutoff at 510 eV and a search for lower electronic and magnetic states, and are extrapolated from a smearing of 0.1 eV to none. PBEsol, RPBE and optB86b-vdW gave single points on the coarse mesh, with spin only where r²SCAN has moments and with those structures stretched to each one's own lattice, and take r²SCAN's correction for the mesh. HSE06 did likewise at r²SCAN's lattice, for r²SCAN's lowest form and highest saddle alone, though a hybrid on so coarse a mesh is unreliable in a conductor. Tantalum has 13 valence electrons.", "search": "The potential found 8 forms and tried 57 paths between them. r²SCAN then made 20 relaxations, screened the saddles that could matter by single points, and made 28 climbing-image elastic bands, from bent starts. No saddle's vibrations were calculated. The search allows one vacancy, within 5.2 Å of the guest, and at most one host atom on a wrong site, so it leaves out clusters of vacancies. This is diffusion through the perfect lattice, while in a real film grain boundaries are often much faster.", "definitions": "The migration barrier is the highest saddle of the lowest path found on which the guest can travel without end, over the defect's lowest form. The pair has to travel as a whole, so the vacancy must also get round the guest, or leave it and come back. A binding energy is positive where the two attract. The activation energies are the highest saddle over the lone guest on its site, with and without the cost of making the vacancy, and hold at low temperature while few guests are paired. But where a vacancy costs less than the binding energy, most guests on these sites are paired in equilibrium, so the one with equilibrium vacancies counts from the pair, and equals the migration barrier. Clusters aren't allowed for. A guest that prefers another sort of site has to pay that difference too. A removed host atom goes to a reservoir at either of two limits. Each is where the host meets that pure element (body-centred cubic Ta; N₂ gas) or, if that comes first, where the other element's vacancies cost nothing. Each method has its own limits, which are named as in r²SCAN. These are outer bounds, which ignore antisites, the host's other compounds and any that the guest would form. A relaxation volume is by how much the defect would swell the crystal at a fixed shape (which the bulk modulus also assumes), and directions are on the conventional cell's three axes.", "known_errors": "Against measurements, the main method's activation energies with equilibrium vacancies, taken at a pure element's chemical potential or midway between the two and not at these records' narrower limits, were 51% off on average (2.25 eV, and at worst 101% too high, for Mo in MoSi₂) for 10 cases in TiC, ZrC, NbC, NiAl, MoSi₂, TiSi₂, CoSi₂ and TiN, and 9 were too high. That misses our mark for the values. The other functionals erred alike. The cell's size and the search's limits explain a part. The rest, which wasn't tested, is probably that real samples are off stoichiometry, and diffuse by clusters of defects or along boundaries. So diffusion in a real film may be many decades faster. The barrier wasn't checked apart from the other terms. In tests, a final mesh 1.6 times as dense moved 9 barriers by 0.01 eV on average (0.4% of their size, and 0.03 eV at most), and 21 vacancies' formation energies by 0.03 eV on average (1.4% of their size, and 0.13 eV at most). Cells of twice the size moved 14 barriers by 0.09 eV on average (3.0% of their size, and 0.39 eV at most), and 12 vacancies' formation energies by 0.07 eV on average (2.3% of their size, and 0.29 eV at most). VASP in our DFT code's place moved 7 barriers by 0.01 eV on average (0.3% of their size, and 0.02 eV at most), and 4 vacancies' formation energies by 0.01 eV on average (0.3% of their size, and 0.02 eV at most). The search can miss a lower path or form. Of 53 routes that a test searched again, twice as hard and with other potentials, 4 ended with a saddle or a resting form over 0.1 eV lower, and 2 with one that much higher, by up to 23% of the barrier. Binding energies are less sure in proportion. The denser mesh moved 7 of them by 0.03 eV on average (9% of their size, and 0.06 eV at most), and the larger cells moved 10 by 0.04 eV (10%, and 0.14 eV at most).", "doubts": ["Some of these results are doubtful; see the notes after them."], "host": {"name": "θ-TaN", "structure": "WC type", "space_group": "P-6m2 (187)", "r²SCAN lattice constants, Å": [2.936, 2.936, 2.885], "r²SCAN bulk modulus, GPa": 357, "supercell": "128 sites, at least 11.54 Å from their images", "formation energy, eV per atom": {"r²SCAN": -1.33, "PBEsol": -1.33, "RPBE": -0.94, "optB86b-vdW": -1.33}, "r²SCAN mean Bader charges, e": {"Ta": 1.66, "N": -1.66}, "r²SCAN chemical potentials, in eV from the pure elements'": {"Ta-rich": {"Ta": 0.0, "N": -2.65}, "N-rich": {"Ta": -2.65, "N": 0.0}}}, "values": {"migration barrier, eV": {"r²SCAN": 4.24, "PBEsol": 3.77, "RPBE": 3.69, "optB86b-vdW": 3.81, "HSE06": 4.58}, "vacancy's formation energy, eV": {"against pure N": {"r²SCAN": 5.17, "PBEsol": 5.04, "RPBE": 4.18, "optB86b-vdW": 5.05}, "Ta-rich": {"r²SCAN": 2.52, "PBEsol": 2.37, "RPBE": 2.29, "optB86b-vdW": 2.38}, "N-rich": {"r²SCAN": 5.17, "PBEsol": 5.04, "RPBE": 4.18, "optB86b-vdW": 5.05}}, "activation energy with equilibrium vacancies, eV": {"Ta-rich": {"r²SCAN": 4.3, "PBEsol": 3.86, "RPBE": 3.76, "optB86b-vdW": 3.94}, "N-rich": {"r²SCAN": 6.95, "PBEsol": 6.52, "RPBE": 5.65, "optB86b-vdW": 6.61}}, "binding energy of the lowest pair, eV": {"r²SCAN": 2.47, "PBEsol": 2.29, "RPBE": 2.23, "optB86b-vdW": 2.25}, "activation energy at a fixed concentration of vacancies, eV": {"r²SCAN": 1.78, "PBEsol": 1.48, "RPBE": 1.47, "optB86b-vdW": 1.56}, "r²SCAN binding energy of a pair 5.09 Å apart, partly with the quicker settings, eV": 0.44, "the path's highest hop that moves the guest": {"in which": "the guest moves 1.61 Å", "its top over the lowest pair, eV": {"r²SCAN": 1.88, "PBEsol": 1.7, "RPBE": 1.71, "optB86b-vdW": 1.69}}, "directions": "That barrier is for travel within the (0 0 1) plane or any equivalent. A vacancy that goes further than 5.2 Å from the guest wasn't tried, and might open more directions at that barrier.", "migration barrier in all three dimensions (an upper bound), eV": {"r²SCAN": 5.21, "PBEsol": 4.99, "RPBE": 4.59, "optB86b-vdW": 4.9}, "agreement": "r²SCAN, PBEsol, RPBE and optB86b-vdW put the migration barrier from 3.69 to 4.24 eV, a spread of 13% of r²SCAN's value."}, "rates": {"about": "Each is log₁₀ of a rate in s⁻¹, as ν exp(−E/kT) with that functional's energy. ν is 12 THz, the frequency in a sine-shaped well of the limiting hop's r²SCAN height, length and mass. That leaves out the entropy and the number of equivalent hops, which can add two or more decades, and an error of 0.1 eV is 0.75 decades at 400 °C.", "one pair's passages over the highest saddle": {"100 °C": {"r²SCAN": -44.2, "PBEsol": -37.8, "RPBE": -36.8, "optB86b-vdW": -38.4}, "400 °C": {"r²SCAN": -18.7, "PBEsol": -15.1, "RPBE": -14.6, "optB86b-vdW": -15.5}, "800 °C": {"r²SCAN": -6.8, "PBEsol": -4.6, "RPBE": -4.3, "optB86b-vdW": -4.8}}}, "the lowest form, in r²SCAN": {"form": "The guest lies off the sites, 0.99 Å from the nearest. Empty sites: N (1.0 Å from the guest), N (2.1 Å from the guest).", "guest's nearest atoms' distances, Å": {"N": [2.23], "Ta": [2.26, 2.26, 2.33, 2.33, 2.84, 2.84]}, "guest's Bader charge, e": -1.45, "guest's Bader volume, Å³": 17.2, "guest's moment, μB": 0.0, "relaxation volume, Å³": 15.4, "atoms around the guest (x y z from it, Å)": "N 2.16 0.56 0.00; Ta -0.98 -1.27 1.59; Ta -0.98 -1.27 -1.59; Ta 0.74 1.55 1.58; Ta 0.74 1.55 -1.58; Ta 2.14 -1.17 1.44; Ta 2.14 -1.17 -1.44; Ta -2.24 1.36 1.45; Ta -2.24 1.36 -1.45; N -2.35 -2.05 0.00; N -0.85 0.56 2.97; N -0.85 0.56 -2.97; N 0.69 3.14 0.00"}, "the highest saddle, in r²SCAN": {"on a hop in which": "an atom of N moves 3.03 Å", "that atom's nearest atoms' distances, Å": {"Ta": [2.01, 2.01, 2.23, 2.23, 2.46, 2.47], "N": [2.22]}, "guest's nearest atoms' distances, Å": {"N": [2.24, 2.8], "Ta": [2.3, 2.3, 2.32, 2.32, 2.81, 2.81]}, "guest's Bader charge, e": -1.37, "guest's Bader volume, Å³": 16.9, "guest's moment, μB": 0.0, "relaxation volume, Å³": 17.7, "atoms around the guest (x y z from it, Å)": "N 1.55 1.62 0.00; Ta -1.67 -0.18 1.58; Ta -1.67 -0.18 -1.58; Ta 1.69 -0.17 1.57; Ta 1.69 -0.17 -1.57; N -2.77 0.40 0.00; Ta 0.05 2.42 1.43; Ta 0.05 2.42 -1.43; Ta 0.03 -2.62 1.45; Ta 0.03 -2.62 -1.45; N 0.05 -1.03 2.97; N 0.05 -1.03 -2.97; N 3.04 -0.98 0.00"}, "path": {"about": "Energies here are r²SCAN's with the quicker settings, over form A, which is the lowest with the final ones. These hops can be repeated without end, and each round advances the guest by 2.54 Å along [2 1 0] on average.", "forms": {"A": {"energy, eV": 0.0, "form": "The guest lies off the sites, 0.99 Å from the nearest. Empty sites: N (1.0 Å from the guest), N (2.1 Å from the guest)."}, "B": {"energy, eV": 1.64, "form": "The guest lies off the sites, 1.0 Å from the nearest. Empty sites: N (1.0 Å from the guest), N (4.1 Å from the guest)."}, "C": {"energy, eV": 1.17, "form": "The guest lies off the sites, 0.95 Å from the nearest. Empty sites: N (1.0 Å from the guest), N (3.0 Å from the guest)."}}, "hops": [{"from": "A", "to": "B", "in which": "an atom of N moves 2.85 Å", "top, eV": 4.02}, {"from": "B", "to": "A", "in which": "an atom of N moves 2.85 Å", "top, eV": 4.02}, {"from": "A", "to": "A", "in which": "the guest moves 1.16 Å", "top, eV": 0.55}, {"from": "A", "to": "C", "in which": "an atom of N moves 3.03 Å", "top, eV": 4.14}, {"from": "C", "to": "A", "in which": "the guest moves 1.61 Å", "top, eV": 1.8}]}, "notes_on_the_results": {"doubts": ["In r²SCAN the guest and a vacancy on the N sites still attract by 0.44 eV when 5.09 Å apart. If that comes from the cell's size, that site's solution, binding and activation energies are off by up to as much."]}, "run_times": ["r²SCAN relaxation of the perfect supercell, in our DFT code (128 atoms): 56 s on 16 vCPUs (AMD EPYC).", "r²SCAN single points at the full cutoff, on the fine mesh with a search for lower electronic states, and on the coarse mesh, in our DFT code, 8 runs (127 to 128 atoms): 532 to 4,807 s each on 16 vCPUs (AMD EPYC, Intel Xeon).", "single points in PBEsol, RPBE, optB86b-vdW, in our DFT code, 4 runs (127 to 128 atoms): 117 to 4,255 s each on 8 vCPUs (AMD EPYC).", "relaxations of a reference crystal or molecule in each functional, in our DFT code, 8 runs (1 to 2 atoms): 5 to 23 s each on 8 vCPUs (AMD EPYC).", "a search for forms and paths with the learned potential PET-OMat-S 1.0, which only proposes structures (127 atoms): 980 s on 8 vCPUs (AMD EPYC).", "a stretch of the search for the lowest path, which is many r²SCAN relaxations and elastic bands, in our DFT code, 7 runs (127 atoms): 895 to 4,033 s each on 16 vCPUs (AMD EPYC, Intel Xeon).", "r²SCAN single points at the full cutoff, on the fine mesh with a search for lower electronic states, and on the coarse mesh, in our DFT code (127 atoms): 1,476 s on 32 vCPUs (AMD EPYC).", "single points in HSE06, in our DFT code (127 atoms): 65 s on one H200.", "a search for single sites' forms with the learned potential PET-OMat-S 1.0, which only proposes structures, 2 runs (127 to 128 atoms): 135 to 379 s each on 4 vCPUs (AMD EPYC).", "r²SCAN relaxations of one site, in our DFT code, 2 runs (127 to 128 atoms): 54 to 235 s each on 8 vCPUs (AMD EPYC, Intel Xeon)."]}